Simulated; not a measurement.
{"title": "First ligand exchange, on hydroxylated hexagonal La₂O₃(0001), with 10.0 OH per nm²: Ti(NMe₂)₄ binds at O–H and loses NMe₂ as HNMe₂", "sort": "first ligand exchange", "process": "Steps of this sort occur in a precursor's half-cycle of atomic layer deposition. These molecules and this surface are one of many combinations that were calculated for comparison, and need not be a working process.", "equation": "O–H* + Ti(NMe₂)₄ → O–Ti(NMe₂)₃* + HNMe₂", "notation": "A star marks what is bound to the surface. NMe₂ is dimethylamido.", "surface": "hydroxylated hexagonal La₂O₃(0001), with 10.0 OH per nm²", "molecules": ["Ti(NMe₂)₄, tetrakis(dimethylamido)titanium (TDMAT)", "HNMe₂, dimethylamine"], "series": [{"series": "on several surfaces: Ti(NMe₂)₄ binds at X–H and loses NMe₂ as HNMe₂", "what_changes": "the surface", "here": "hydroxylated hexagonal La₂O₃(0001), with 10.0 OH per nm²"}, {"series": "on hydroxylated hexagonal La₂O₃(0001), with 10.0 OH per nm²: M(NMe₂)₄ binds at O–H and loses NMe₂ as HNMe₂", "what_changes": "the central atom M", "here": "Ti"}, {"series": "on hydroxylated hexagonal La₂O₃(0001), with 10.0 OH per nm²: TiL₄ binds at O–H and loses L as HL", "what_changes": "the ligand L", "here": "NMe₂"}], "method": {"slab": "The slab was cut from the bulk crystal, with 2 layers of five planes, of which the lowest is held. Water was split on it, at places that were sought with the learned potential PET-MAD and ranked in r²SCAN+rVV10. Its top layer is an oxyhydroxide, with one OH in twelve buried. Its back is bare and relaxed. The cell has r²SCAN+rVV10's own lattice constants. The ending has many forms. This is the lowest that a search found in this cell, and an adsorbate may bring about a lower one. For this record DFT relaxed all but the 45 held atoms of the slab's 108 (La₃₆H₁₂O₆₀), in a periodic cell of 11.79 by 11.79 Å at 120° (1.20 nm²) that is 30 Å high.", "dft": "Plane-wave PAW DFT in our DFT code, with a cutoff of 540 eV (around which the plane waves fade out), the Γ point alone, Gaussian smearing of 0.01 eV and a dipole correction. Each gas is one molecule in a box, at the same cutoff. Structures were converged on r²SCAN+rVV10's own forces, to 0.03 eV/Å unless a doubt says otherwise, by our optimiser, in which a learned potential only chooses the next point. Each energy is then a single point with a search for lower electronic states, magnetic ones included. The values in HSE06-D3(BJ), rev-vdW-DF2, RPBE and ωB97M-V are such single points on r²SCAN+rVV10's structures, and not those methods' own minima or saddles. RPBE has no dispersion term, so can put a state that dispersion binds, as it does a large adsorbed molecule, far too high.", "search": "Paths were searched with the potential PET-MAD (PET-MAD-S 1.6, learned from r²SCAN without spin), with D3(BJ) added. From 32 choices of reacting atoms it relaxed 224 poses with the bonds half made, tried to climb from 32 of them to saddles, and drove the bonds from 20 other starts, and found 47 paths, repeats included. The choices were of these sorts: at an OH bonded to two La, with that group's own hydrogen; at an OH bonded to three La, with that group's own hydrogen; at an OH bonded to three La, with the proton of a neighbour, an OH bonded to two La; at an OH bonded to two La, with the proton of a neighbour, an OH bonded to three La; at an OH bonded to three La, with that group's own hydrogen, from a start that also touches an OH bonded to three La. A second learned potential made 192 further searches for saddles and relaxed 200 poses of the adsorbed gas. 9 of the lowest paths were then tried in DFT. The record gives one that runs downhill from the gas if there is one, and otherwise the lowest, preferring those without side reactions. Each saddle has a negative curvature in DFT, and was followed down on both sides. A lower path, or another reaction altogether, may exist. Any barrier between the gas and the path's start wasn't searched for in DFT.", "zero_point_terms": "They are harmonic, from the vibrations of 19 atoms at and around the reacting bonds, with all the others held. Each is for r²SCAN+rVV10's own states, and needn't suit a method whose value is between others. None is given for a value whose free molecule isn't wholly among those atoms.", "warnings": "The optimiser's points go through the program's interface for dynamics, which can warn of a trajectory's energy whenever the search jumps to an unrelated structure. A real change of electronic state at a given structure shows against its single point, and is then listed as a doubt."}, "known_errors": ["This sort of step missed our check against measurements. Against 4 measured apparent activation energies, of silanes with silica's OH and of water with Al–CH₃, with zero-point terms added, r²SCAN+rVV10 was off by 0.27 eV on average (31% of their mean size), and too low in 2. On the same structures the error was 0.26 eV (30%) in HSE06-D3(BJ), 0.28 eV (33%) in rev-vdW-DF2, 0.48 eV (56%) in RPBE. Of 5 differences over 0.3 eV between those cases, r²SCAN+rVV10 had the right sign in 3, and was off by 0.45 eV (55%) on average. One reference was measured in supercritical CO₂, and one is our slope through two measured rates. No barrier of a metal precursor, or on a nitride, was checked. As a rough test of energies, one molecule's ligand exchanges in r²SCAN+rVV10 released this share of a whole cycle's measured heat, which includes the film's condensation: 72% for Al₂O₃.", "In 97 random steps of this kind, searched with one potential, a second search with twice the tries found a path more than 0.1 eV lower, or one with no barrier, in 16, where barriers averaged 0.9 eV. Three slower ones hadn't ended, and neither search can find a mechanism that wasn't among its routes.", "On our structures, mostly of non-metals, VASP's single points repeated 133 of r²SCAN+rVV10's barriers to 0.008 eV on average (1% of their mean size), and 159 reaction energies to 0.012 eV (1%). A finer k-mesh moved such values by under 0.01 eV on average (under 1%), and by 0.17 eV at most.", "Energies are electronic ones, extrapolated to no smearing, with no zero-point, thermal or entropy terms and no spin–orbit coupling. They hold for this slab and coverage, and the slab's size wasn't varied for this case."], "reacting_bonds": {"site_and_mechanism": "at an OH bonded to three La, with that group's own hydrogen", "bonds_to_form": ["H94–N111", "Ti109–O91"], "bonds_to_break": ["O91–H94"], "bonds_free_to_break_or_stay": ["Ti109–N111"]}, "outcome": "One saddle was found on the path.", "values": [{"quantity": "barrier", "definition": "The energy of the saddle less that of the adsorbed complex. The path itself starts 0.14 eV above the latter, and no barrier between those two was calculated.", "eV": {"r²SCAN+rVV10": 0.27, "HSE06-D3(BJ)": 0.28, "rev-vdW-DF2": 0.27, "RPBE": 0.55, "ωB97M-V": 0.34}, "agreement": "The slab's 4 methods with dispersion span 0.07 eV, or 26% of r²SCAN+rVV10's value.", "zero_point_term_to_add_eV": {"r²SCAN+rVV10": -0.12}}, {"quantity": "saddle's energy from the gas", "definition": "The energy of the saddle less that of the reactants apart. It's negative where the saddle lies below the gas's level.", "eV": {"r²SCAN+rVV10": -1.11, "HSE06-D3(BJ)": -1.26, "rev-vdW-DF2": -0.77, "RPBE": 1.62, "ωB97M-V": -0.96}, "agreement": "The slab's 4 methods with dispersion agree on the sign, and span 0.49 eV, or 44% of r²SCAN+rVV10's value. RPBE, without dispersion, has the opposite sign to r²SCAN+rVV10."}, {"quantity": "reverse barrier", "definition": "The energy of the saddle less that of the path's end.", "eV": {"r²SCAN+rVV10": 0.83, "HSE06-D3(BJ)": 0.83, "rev-vdW-DF2": 0.77, "RPBE": 0.64, "ωB97M-V": 1.0}, "agreement": "The slab's 4 methods with dispersion span 0.23 eV, or 28% of r²SCAN+rVV10's value.", "zero_point_term_to_add_eV": {"r²SCAN+rVV10": -0.19}}, {"quantity": "largest rise", "definition": "Each method's own largest rise from one state to a later one, between the reactants and the products, among the states that it calculated. In r²SCAN+rVV10 it's from the path's end to the products apart.", "eV": {"r²SCAN+rVV10": 0.29, "HSE06-D3(BJ)": 0.28, "rev-vdW-DF2": 0.27, "RPBE": 1.62, "ωB97M-V": 0.34}, "agreement": "The slab's 4 methods with dispersion span 0.07 eV, or 24% of r²SCAN+rVV10's value.", "zero_point_term_to_add_eV": {"r²SCAN+rVV10": -0.08}}, {"quantity": "adsorption energy", "definition": "The energy of the adsorbed complex less that of the reactants apart. It's negative where the gas binds. The value includes a change of the surface's own, in which La75–O91 parted. Only places near the reacting sites were searched.", "eV": {"r²SCAN+rVV10": -1.38, "HSE06-D3(BJ)": -1.54, "rev-vdW-DF2": -1.03, "RPBE": 1.08, "ωB97M-V": -1.3}, "agreement": "The slab's 4 methods with dispersion agree on the sign, and span 0.51 eV, or 37% of r²SCAN+rVV10's value. RPBE, without dispersion, has the opposite sign to r²SCAN+rVV10."}, {"quantity": "reaction energy", "definition": "The energy of the products apart less that of the reactants apart. It's negative where the step releases energy. The surface after was relaxed from this path's end, and may not be in its lowest form.", "eV": {"r²SCAN+rVV10": -1.64, "HSE06-D3(BJ)": -1.92, "rev-vdW-DF2": -1.36, "RPBE": 0.0, "ωB97M-V": -1.71}, "agreement": "The slab's 4 methods with dispersion agree on the sign, and span 0.56 eV, or 34% of r²SCAN+rVV10's value."}, {"quantity": "reaction energy to the lowest product found", "definition": "The same equation's energy, to the lowest product of a separate search over sites and conformers, which a learned potential proposed and DFT relaxed. No path to that product was calculated. This case's series take this value. Its route or site, before it relaxed: at an OH bonded to three La, with that group's own hydrogen. In it O93 is bonded to Ti109, La78 and La74; Ti109 is bonded to O93, N129, N120, N138 and O101.", "eV": {"r²SCAN+rVV10": -1.91, "HSE06-D3(BJ)": -2.17, "rev-vdW-DF2": -1.64, "RPBE": -0.31, "ωB97M-V": -1.93}, "agreement": "The slab's 4 methods with dispersion agree on the sign, and span 0.53 eV, or 28% of r²SCAN+rVV10's value. RPBE, without dispersion, has the same sign as r²SCAN+rVV10."}, {"quantity": "reaction energy before anything leaves", "definition": "The energy of the path's end less that of the reactants apart.", "eV": {"r²SCAN+rVV10": -1.94, "HSE06-D3(BJ)": -2.09, "rev-vdW-DF2": -1.54, "RPBE": 0.98, "ωB97M-V": -1.96}, "agreement": "The slab's 4 methods with dispersion agree on the sign, and span 0.55 eV, or 28% of r²SCAN+rVV10's value. RPBE, without dispersion, has the opposite sign to r²SCAN+rVV10."}, {"quantity": "desorption energy of what leaves", "definition": "The energy of the products apart less that of the path's end. It includes the surface's relaxation afterwards, and no barrier to it was searched for.", "eV": {"r²SCAN+rVV10": 0.29, "HSE06-D3(BJ)": 0.18, "rev-vdW-DF2": 0.17, "RPBE": -0.98, "ωB97M-V": 0.25}, "agreement": "The slab's 4 methods with dispersion agree on the sign, and span 0.12 eV, or 41% of r²SCAN+rVV10's value. RPBE, without dispersion, has the opposite sign to r²SCAN+rVV10.", "zero_point_term_to_add_eV": {"r²SCAN+rVV10": -0.08}}], "rate_constants": {"about": "log₁₀ of rates in s⁻¹ over one saddle at one site, by harmonic transition-state theory. Each takes its method's energies, and r²SCAN+rVV10's quantum vibrations of the atoms that the zero-point terms cover, with those under 50 cm⁻¹ raised to that. The spread is that of the methods with dispersion. It isn't the whole error, since tunnelling, other paths, anharmonic motion and the other atoms' entropy are left out. None is given where a barrier is too low for the theory, or from a molecule that the method binds by under 3kT. They haven't been checked against measurements, and aren't rates of growth or etching.", "tables": [{"of": "From the adsorbed complex over the saddle. The molecule can desorb instead, so this doesn't rank gases by how readily they react.", "rates": [{"celsius": 100, "log10_per_second": {"r²SCAN+rVV10": 10.9, "HSE06-D3(BJ)": 10.8, "rev-vdW-DF2": 10.9, "RPBE": null, "ωB97M-V": 10.0}, "spread_in_decades": 0.9}, {"celsius": 200, "log10_per_second": {"r²SCAN+rVV10": 11.4, "HSE06-D3(BJ)": 11.3, "rev-vdW-DF2": 11.4, "RPBE": null, "ωB97M-V": 10.7}, "spread_in_decades": 0.7}, {"celsius": 300, "log10_per_second": {"r²SCAN+rVV10": 11.7, "HSE06-D3(BJ)": 11.7, "rev-vdW-DF2": 11.7, "RPBE": null, "ωB97M-V": 11.2}, "spread_in_decades": 0.5}, {"celsius": 400, "log10_per_second": {"r²SCAN+rVV10": 12.0, "HSE06-D3(BJ)": 11.9, "rev-vdW-DF2": 12.0, "RPBE": null, "ωB97M-V": 11.5}, "spread_in_decades": 0.5}]}, {"of": "Backwards from the path's end over the saddle. The molecule can desorb instead, so this doesn't rank gases by how readily they react.", "rates": [{"celsius": 100, "log10_per_second": {"r²SCAN+rVV10": 4.3, "HSE06-D3(BJ)": 4.4, "rev-vdW-DF2": 5.2, "RPBE": null, "ωB97M-V": 2.1}, "spread_in_decades": 3.1}, {"celsius": 200, "log10_per_second": {"r²SCAN+rVV10": 6.3, "HSE06-D3(BJ)": null, "rev-vdW-DF2": null, "RPBE": null, "ωB97M-V": 4.5}}, {"celsius": 300, "log10_per_second": {"r²SCAN+rVV10": 7.5, "HSE06-D3(BJ)": null, "rev-vdW-DF2": null, "RPBE": null, "ωB97M-V": 6.0}}, {"celsius": 400, "log10_per_second": {"r²SCAN+rVV10": 8.4, "HSE06-D3(BJ)": null, "rev-vdW-DF2": null, "RPBE": null, "ωB97M-V": null}}]}]}, "states": {"about": "All of these are r²SCAN+rVV10's, unless a key names another method. An atom's number is its place in the cell, and a bonded neighbour is any atom within about 1.3 times the sum of the covalent radii, which at a saddle can be a mere contact. Energies count from the surface before the step, with any arriving gas far away. An imaginary wavenumber is from DFT's curvature along a direction that the optimiser's model gave, so its size is a lower limit. Stiff vibrations are the harmonic ones above 1300 cm⁻¹, of the atoms around the reacting bonds alone. A slab's gap and edges are those of the whole thin slab at its k-points, surface states and underside included, so they aren't the material's own. Where a molecule has no bound empty level, its LUMO is a state of its box. The dipole is the whole cell's, and is positive where its positive end is on top.", "in_order": [{"state": "the surface before the step", "is": "a minimum", "lengths_Å": {"O91–H94": 0.96}, "stiff_vibrations_per_cm": [3016, 3847], "bonded_neighbours_Å": {"O91": "H94 0.96, La76 2.47, La79 2.61, La75 2.83", "H94": "O91 0.96"}, "bader_charges_e": {"O91": -1.31, "H94": 0.54}, "gap_eV": {"r²SCAN+rVV10": 3.76, "HSE06-D3(BJ)": 4.39}, "band_edges_from_the_vacuum_eV": {"r²SCAN+rVV10": {"highest_filled": -4.61, "lowest_empty": -0.85}, "HSE06-D3(BJ)": {"highest_filled": -5.22, "lowest_empty": -0.83}}, "dipole_e_Å": 0.69}, {"state": "the arriving gas", "is": "a molecule of TiC₈H₂₄N₄", "lengths_Å": {"Ti109–N111": 1.91}, "bonded_neighbours_Å": {"Ti109": "N120 1.91, N129 1.91, N138 1.91, N111 1.91", "N111": "C112 1.44, C110 1.45, Ti109 1.91"}, "bader_charges_e": {"Ti109": 2.07, "N111": -1.22}, "homo_lumo_gap_eV": {"r²SCAN+rVV10": 3.46, "HSE06-D3(BJ)": 4.55}}, {"state": "the adsorbed complex", "is": "a minimum off the path, the lowest that was found with the gas whole, which may lie at another site", "energy_eV": -1.38, "lengths_Å": {"Ti109–N111": 1.96, "Ti109–O91": 2.18, "Ti109–H94": 2.46}, "bonded_neighbours_Å": {"O91": "H94 0.97, Ti109 2.18, La79 2.58, La76 2.65", "H94": "O91 0.97, La76 2.67", "Ti109": "N120 1.94, N111 1.96, N138 1.96, N129 2.01, O91 2.18", "N111": "C110 1.45, C112 1.45, Ti109 1.96"}, "bader_charges_e": {"O91": -1.3, "H94": 0.56, "Ti109": 2.12, "N111": -1.2, "sum over the atoms from the gas": -0.04}, "gap_eV": {"r²SCAN+rVV10": 2.98, "HSE06-D3(BJ)": 3.93}, "dipole_e_Å": 0.25, "other_bonds_since_the_reactants": "La75–O91 parted"}, {"state": "the path's start", "is": "a minimum", "energy_eV": -1.23, "lengths_Å": {"H94–N111": 1.94, "Ti109–O91": 2.19, "O91–H94": 0.98, "Ti109–N111": 2.03}, "other_bonds_since_the_reactants": "La75–O91 parted"}, {"state": "the saddle", "is": "a saddle", "energy_eV": -1.11, "lengths_Å": {"H94–N111": 1.36, "Ti109–O91": 2.07, "O91–H94": 1.15, "Ti109–N111": 2.13}, "angles_deg": {"O91–H94–N111": 144, "Ti109–N111–H94": 70, "H94–O91–Ti109": 76, "N111–Ti109–O91": 69}, "imaginary_wavenumber_per_cm": 742, "bonded_neighbours_Å": {"O91": "H94 1.15, Ti109 2.07, La79 2.60, La76 2.62", "H94": "O91 1.15, Ti109 2.10", "Ti109": "N138 1.93, N120 1.96, N129 1.97, N111 2.13, O91 2.07, H94 2.10", "N111": "C112 1.44, C110 1.45, Ti109 2.13"}, "bader_charges_e": {"O91": -1.34, "H94": 0.56, "Ti109": 2.11, "N111": -1.2}, "gap_eV": {"r²SCAN+rVV10": 2.83, "HSE06-D3(BJ)": 3.91}, "dipole_e_Å": 0.59}, {"state": "the path's end", "is": "a minimum", "energy_eV": -1.94, "lengths_Å": {"H94–N111": 1.02, "Ti109–O91": 1.84, "O91–H94": 2.31, "Ti109–N111": 2.33}, "bonded_neighbours_Å": {"O91": "Ti109 1.84, La76 2.52, La79 2.61, La75 2.95", "H94": "N111 1.02", "Ti109": "O91 1.84, N138 1.94, N120 2.01, N129 2.03, N111 2.33", "N111": "H94 1.02, C112 1.47, C110 1.47, Ti109 2.33"}, "bader_charges_e": {"O91": -1.27, "H94": 0.41, "Ti109": 2.15, "N111": -1.09}, "gap_eV": {"r²SCAN+rVV10": 2.64, "HSE06-D3(BJ)": 3.73}, "dipole_e_Å": 0.58, "other_bonds_since_the_reactants": "La75–N129 and La75–C130 formed"}, {"state": "the surface after the step", "is": "a minimum", "lengths_Å": {"Ti109–O91": 1.75}, "stiff_vibrations_per_cm": [3021], "bonded_neighbours_Å": {"O91": "Ti109 1.75, La76 2.53, La79 2.59", "Ti109": "O91 1.75, N120 1.93, N138 1.93, N129 2.00"}, "bader_charges_e": {"O91": -1.22, "Ti109": 2.1}, "gap_eV": {"r²SCAN+rVV10": 3.39, "HSE06-D3(BJ)": 4.41}, "band_edges_from_the_vacuum_eV": {"r²SCAN+rVV10": {"highest_filled": -4.61, "lowest_empty": -1.22}, "HSE06-D3(BJ)": {"highest_filled": -5.23, "lowest_empty": -0.82}}, "dipole_e_Å": 0.71, "other_bonds_since_the_reactants": "La75–N129 formed"}, {"state": "the leaving gas", "is": "a molecule of C₂H₇N", "lengths_Å": {"H94–N111": 1.01}, "bonded_neighbours_Å": {"H94": "N111 1.01", "N111": "H94 1.01, C112 1.45, C110 1.45"}, "bader_charges_e": {"H94": 0.34, "N111": -1.03}, "homo_lumo_gap_eV": {"r²SCAN+rVV10": 5.14, "HSE06-D3(BJ)": 5.59}}]}, "structures": {"about": "Positions in Å of the reacting groups and the atoms that hold them, with the vacuum along +z. The slab is periodic in its plane, so two bonded atoms may be printed a cell apart. The minima and saddles are r²SCAN+rVV10's.", "the path's start": "La75 1.94 1.21 15.74; La76 0.02 4.62 16.11; La79 3.67 4.61 15.82; O91 2.01 4.05 17.76; H94 1.98 4.93 18.19; Ti109 2.56 3.24 19.72; C110 0.49 5.31 20.22; N111 1.92 5.12 20.12; C112 2.59 5.79 21.22; H113 0.07 4.92 21.16; H114 0.22 6.38 20.19; H115 -0.03 4.83 19.39; H116 2.46 6.88 21.15; H117 3.66 5.59 21.21; H118 2.21 5.48 22.20; C119 1.45 2.48 22.33; N120 2.67 2.77 21.61; C121 3.76 2.95 22.53; H122 1.19 3.29 23.03; H123 0.61 2.35 21.65; H124 1.53 1.56 22.94; H125 4.66 3.27 22.01; H126 4.00 2.01 23.07; H127 3.53 3.70 23.30; C128 1.84 0.35 19.93; N129 1.57 1.60 19.24; C130 0.18 1.64 18.85; H131 2.90 0.23 20.16; H132 1.53 -0.51 19.31; H133 1.29 0.27 20.88; H134 -0.06 2.57 18.35; H135 -0.07 0.80 18.17; H136 -0.50 1.53 19.72; C137 5.25 4.24 19.05; N138 4.47 3.08 19.43; C139 5.32 1.97 19.80; H140 4.61 5.10 18.85; H141 5.96 4.53 19.84; H142 5.84 4.05 18.14; H143 4.73 1.16 20.23; H144 5.85 1.55 18.93; H145 6.07 2.27 20.54", "the saddle": "La75 2.02 1.32 15.81; La76 0.01 4.65 16.17; La79 3.67 4.66 15.83; O91 2.02 3.88 17.68; H94 1.80 4.74 18.41; Ti109 2.50 3.11 19.54; C110 0.23 5.01 20.10; N111 1.63 5.05 19.72; C112 2.35 6.06 20.45; H113 0.10 4.79 21.17; H114 -0.27 5.97 19.90; H115 -0.30 4.25 19.53; H116 2.01 7.07 20.17; H117 3.42 6.01 20.24; H118 2.23 5.96 21.54; C119 1.29 2.47 22.21; N120 2.47 2.88 21.48; C121 3.46 3.40 22.40; H122 0.88 3.29 22.82; H123 0.50 2.13 21.54; H124 1.51 1.65 22.92; H125 4.32 3.80 21.86; H126 3.81 2.63 23.10; H127 3.05 4.22 23.02; C128 1.94 0.21 19.92; N129 1.62 1.40 19.16; C130 0.22 1.37 18.78; H131 3.01 0.14 20.13; H132 1.65 -0.70 19.38; H133 1.41 0.17 20.88; H134 -0.06 2.27 18.22; H135 -0.01 0.49 18.15; H136 -0.46 1.30 19.65; C137 5.22 4.17 18.97; N138 4.43 3.04 19.41; C139 5.27 2.02 19.99; H140 4.59 4.96 18.55; H141 5.78 4.62 19.80; H142 5.95 3.88 18.20; H143 4.67 1.23 20.45; H144 5.92 1.55 19.24; H145 5.92 2.44 20.77", "the path's end": "La75 2.06 1.40 15.91; La76 0.02 4.67 16.19; La79 3.69 4.66 15.85; O91 1.94 3.82 17.59; H94 1.85 5.86 18.67; Ti109 2.39 3.31 19.30; C110 0.53 5.68 20.18; N111 1.89 5.56 19.65; C112 2.80 6.47 20.36; H113 0.52 5.35 21.22; H114 0.16 6.71 20.12; H115 -0.15 5.04 19.61; H116 2.53 7.52 20.17; H117 3.82 6.30 20.04; H118 2.74 6.29 21.43; C119 0.61 2.62 21.77; N120 1.85 3.10 21.22; C121 2.62 3.72 22.28; H122 0.03 3.42 22.27; H123 -0.03 2.19 21.00; H124 0.77 1.85 22.54; H125 3.56 4.12 21.90; H126 2.85 3.00 23.08; H127 2.07 4.55 22.77; C128 2.09 0.35 19.78; N129 1.70 1.44 18.90; C130 0.30 1.29 18.56; H131 3.17 0.33 19.94; H132 1.81 -0.63 19.35; H133 1.60 0.40 20.76; H134 -0.09 2.20 18.08; H135 0.12 0.43 17.89; H136 -0.34 1.10 19.44; C137 5.28 4.21 18.94; N138 4.31 3.29 19.50; C139 4.97 2.35 20.39; H140 4.79 5.01 18.37; H141 5.84 4.71 19.75; H142 6.01 3.71 18.29; H143 4.24 1.78 20.96; H144 5.61 1.64 19.84; H145 5.62 2.87 21.11"}, "run_times": ["search for the step's paths with the learned potential PET-MAD and D3(BJ) (145 atoms): 5,986 s on 16 vCPUs (Intel Xeon).", "first guesses at the step's saddles with the learned potential PET-MAD and D3(BJ) (145 atoms): 1,269 s on 16 vCPUs (AMD EPYC).", "searches for saddles and their ends with a learned potential, and not DFT, 3 runs (145 atoms): 25 to 270 s each on one shared H100.", "turning groups about their bonds, with no energies: 4 s on 4 vCPUs (Intel Xeon).", "relaxations with a learned potential, and not DFT, 2 runs (135 to 145 atoms): 41 to 58 s each on one shared H100.", "checks of the proposed structures with the learned potential PET-MAD and D3(BJ), 2 runs (145 atoms): 84 to 1,484 s each on 8 vCPUs (AMD EPYC).", "r²SCAN+rVV10 relaxation in our DFT code, with the learned potential PET-MAD choosing the steps, 10 runs (108 to 145 atoms): 58 to 266 s each on 16 vCPUs (AMD EPYC, Intel Xeon).", "r²SCAN+rVV10 single point in our DFT code, with a search for lower electronic states, 13 runs (108 to 145 atoms): 65 to 346 s each on 16 vCPUs (AMD EPYC, AMD EPYC 9755, Intel Xeon, Intel Xeon 6975P-C).", "r²SCAN+rVV10 relaxation of a molecule in our DFT code, with the learned potential PET-MAD choosing the steps (37 atoms): 52 s on 16 vCPUs (AMD EPYC).", "r²SCAN+rVV10 single point of a molecule in our DFT code, with a search for lower electronic states (37 atoms): 44 s on 16 vCPUs (AMD EPYC).", "r²SCAN+rVV10 search for saddles and their ends in our DFT code, with the learned potential PET-MAD choosing the steps (145 atoms): 1,617 s on 16 vCPUs (AMD EPYC).", "search for the lowest product with the learned potential PET-MAD and D3(BJ) (145 atoms): 694 s on 16 vCPUs (AMD EPYC).", "r²SCAN+rVV10 relaxation of a molecule in our DFT code, with the learned potential PET-MAD choosing the steps, 2 runs (10 atoms): 21 to 42 s each on 8 vCPUs (AMD EPYC, Intel Xeon).", "r²SCAN+rVV10 single point of a molecule in our DFT code, with a search for lower electronic states, 2 runs (10 atoms): 19 to 41 s each on 8 vCPUs (AMD EPYC, Intel Xeon).", "rev-vdW-DF2 single point in our DFT code, with a search for lower electronic states, 2 runs (108 to 135 atoms): 65 to 119 s each on 16 vCPUs (AMD EPYC, Intel Xeon).", "RPBE single point in our DFT code, with a search for lower electronic states, 2 runs (108 to 135 atoms): 53 to 141 s each on 16 vCPUs (AMD EPYC, Intel Xeon).", "HSE06-D3(BJ) single point in our DFT code, with a search for lower electronic states (135 atoms): 16 s on one H100.", "ωB97M-V single point in our DFT code, with a search for lower electronic states (135 atoms): 35 s on one H100.", "rev-vdW-DF2 single point of a molecule in our DFT code, with a search for lower electronic states (37 atoms): 24 s on 16 vCPUs (AMD EPYC).", "RPBE single point of a molecule in our DFT code, with a search for lower electronic states (37 atoms): 13 s on 16 vCPUs (AMD EPYC).", "HSE06-D3(BJ) single point of a molecule in our DFT code, with a search for lower electronic states (37 atoms): 13 s on one H200.", "ωB97M-V single point of a molecule in our DFT code, with a search for lower electronic states (37 atoms): 21 s on one H200.", "rev-vdW-DF2 single point of a molecule in our DFT code, with a search for lower electronic states (10 atoms): 16 s on 8 vCPUs (AMD EPYC).", "RPBE single point of a molecule in our DFT code, with a search for lower electronic states (10 atoms): 9 s on 8 vCPUs (AMD EPYC).", "HSE06-D3(BJ) single point of a molecule in our DFT code, with a search for lower electronic states (10 atoms): 35 s on 8 vCPUs (AMD EPYC 9755).", "ωB97M-V single point of a molecule in our DFT code, with a search for lower electronic states (10 atoms): 51 s on 8 vCPUs (AMD EPYC).", "HSE06-D3(BJ) single point in our DFT code, with a search for lower electronic states (108 atoms): 20 s on one H200.", "ωB97M-V single point in our DFT code, with a search for lower electronic states (108 atoms): 35 s on one H200.", "rev-vdW-DF2 single points on 4 structures in our DFT code, with a search for lower electronic states (145 atoms): 327 s on 16 vCPUs (Intel Xeon).", "RPBE single points on 4 structures in our DFT code, with a search for lower electronic states (145 atoms): 477 s on 16 vCPUs (AMD EPYC 9755).", "HSE06-D3(BJ) single points on 4 structures in our DFT code, with a search for lower electronic states (145 atoms): 61 s on one H100.", "ωB97M-V single points on 4 structures in our DFT code, with a search for lower electronic states (145 atoms): 158 s on one H100.", "r²SCAN+rVV10 force constants by finite differences in our DFT code, 6 runs (37 to 145 atoms): 270 to 1,579 s each on 16 vCPUs (AMD EPYC, Intel Xeon).", "r²SCAN+rVV10 force constants by finite differences in our DFT code (10 atoms): 169 s on 8 vCPUs (AMD EPYC)."]}